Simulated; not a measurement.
{"formula": "BaIn4", "space_group": "I4/mmm", "property": "phonon-limited electrical resistivity", "method": {"name": "Harmonic phonons and their coupling to the electrons by linear response in r²SCAN, without spin–orbit coupling, and then the Boltzmann equation, whose result our own script scales to the converged plasma energy", "program": "dft", "known_error": "In our tests it gave 0.35 to 1.6 times the measured resistivities of 37 compounds, and typically 0.85 times."}, "notes": ["The mesh of phonons stands for a supercell 12 Å wide. The electrons' smearing of 0.4 eV, with which the phonons were calculated, can hide a weak charge-density wave. For the sums over the Fermi surface, the phonons and their coupling were interpolated onto a much denser mesh.", "The resistivity that is given without an axis is the inverse of the conductivity's mean over directions, the mean free path is a mean too, and the plasma energy a root mean square.", "In our tests on 20 superconductors, λ in r²SCAN was typically 1.5 times the value inferred from experiment."], "caution": "Some of these results are doubtful; see the notes after them.", "values": {"resistivity_300K_microohm_cm": 27, "resistivity_by_axis_300K_microohm_cm": {"a": 21, "c": 59}, "resistivity_rise_300K_percent_per_K": 0.34, "resistivity_77K_microohm_cm": 6.1, "resistivity_of_8nm_wire_along_best_of_three_axes_300K_microohm_cm": 55, "current_weighted_mean_free_path_300K_nm": 12, "drude_lifetime_300K_fs": 12, "electronic_thermal_conductivity_by_wiedemann_franz_300K_W_per_m_K": 27, "plasma_energy_eV": 3.9, "plasma_energy_by_axis_eV": {"a": 4.4, "c": 2.5}, "root_mean_square_fermi_speed_1e6_m_per_s": 0.93, "states_of_both_spins_at_fermi_level_per_eV_per_atom": 0.2, "electron_phonon_coupling_lambda": 0.31, "transport_electron_phonon_coupling": 0.35, "phonon_energy_below_which_half_of_the_transport_coupling_lies_meV": 5.5, "phonon_energy_below_which_half_of_the_resistivity_at_77K_lies_meV": 5.2}, "structure": {"cell": {"a": 5.006, "c": 12.103}, "sites": [["Ba", "2a", 0, 0, 0], ["In", "4d", 0, 0.5, 0.25], ["In", "4e", 0, 0, 0.3828]], "relaxed_in": "r²SCAN", "starting_structure": "a calculated one from the Materials Project"}, "ground_state": {"method": "r²SCAN", "program": "dft", "energy_above_hull_meV_per_atom": 0, "magnetic_order": "none"}, "notes_on_the_results": {"notes": ["In μΩ cm, the resistivity is 1207 times the transport coupling, λ_tr, over the square of the plasma energy in eV, times 0.99 for how fully 300 K excites the phonons, and times 0.98 for the rest: the current favours the states that scatter least, and the bands change within kT of the Fermi level. The rise with temperature and the value at 77 K are by Ziman's formula, which at 77 K lay 10 to 80% above the full Boltzmann equation in our tests.", "The wire is a square one along a, the best of three directions at right angles, whose walls scatter every electron diffusely. Wires in other directions may differ: in our two tests on cubic metals, they gave up to 7% more in NiAl, and about twice as much in ReO₃.", "The mean free path isn't scaled to the converged plasma energy, and its convergence with the mesh for the Fermi surface wasn't checked. With an eighth of the points on the mesh for the Fermi surface, the resistivity comes out 2% lower, and the wire's differs by 1%. The full mesh's density of states is within 3% of the converged one. The phonons' own mesh wasn't refined. The phonons were calculated directly at none of the wavevectors that would double the primitive cell, so an instability there could be missed.", "The remaining notes are on the crystal's structure and ground state.", "Learned potentials relaxed some other structures of this formula and put them higher, and DFT didn't calculate them, so one may still be lower."]}, "run_times": {"this_property": ["r²SCAN single point, 2 runs (5 atoms): 4 s (75 k-points) and 11 s (576 k-points) on 4 vCPUs.", "r²SCAN relaxation (5 atoms, 243 k-points, 4 steps): 9 s on 4 vCPUs (AMD EPYC).", "r²SCAN DFPT electron–phonon coupling with its ground state, Boltzmann resistivity and Eliashberg equations (5 atoms, 243 k-points, 9-point q-mesh, 4,608-point fine k- and q-mesh): 25 min on 16 vCPUs (AMD EPYC).", "Together these used 6.6 vCPU-hours."]}}